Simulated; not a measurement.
{"formula": "Ta4AlGeC2", "space_group": "P-6m2", "property": "surface energy and work function", "of": {"face": "(1 0 -1 0)", "terminations": ["Al (out of Ta2Al), with 2 Ta (out of Ta2Ge) at 0.91 Å and 2 C at 1.82 Å beneath it as cut", "Ge (out of Ta2Ge), with 2 Ta (out of Ta2Al) at 0.91 Å and 2 C at 1.82 Å beneath it as cut"]}, "method": {"name": "r²SCAN on a slab", "program": "dft", "known_error": "In our r²SCAN tests, work functions were 0.2 eV too low on average and up to 0.7 (37 faces of 16 crystals), and five elements' mean surface energies within 21% of measurement; compounds' are untested."}, "notes": ["The surface stress is rough: in our test on one face of a metal, it went from 0.8 to 1.9 N/m with the mesh and the thickness.", "The cut isn't flat, but goes round some atoms.", "The cut breaks 28.9 Ta–Ta (3.03 to 3.16 Å), 9.6 Ta–C (2.18 to 2.19 Å), 4.8 Al–Al (3.16 Å), 4.8 Ta–Al (2.85 Å) and 4.8 Ta–Ge (2.69 Å) bonds per nm², for the two new faces together.", "The slab's two sides differ, so its energy and stress are their means, and any pair of numbers is in the order of the terminations.", "The slab is bare and stoichiometric. A learned potential (PET-OMat) chose its cut and starting positions, from which r²SCAN relaxed it, with its middle held. A reconstruction may have been missed, and no other thickness was tried.", "The values leave out spin–orbit coupling."], "structure": {"cell": {"a": 3.157, "c": 13.175}, "sites": [["Ta", "2g", 0, 0, 0.3494], ["Ta", "2h", "1/3", "2/3", 0.166], ["Al", "1a", 0, 0, 0], ["Ge", "1d", "1/3", "2/3", 0.5], ["C", "2i", "2/3", "1/3", 0.2574]], "relaxed_in": "r²SCAN", "starting_structure": "a calculated one from the Open Quantum Materials Database", "slab": {"atoms": 32, "thickness_A": 10.9, "surface_cell": {"a": 3.16, "b": 13.18, "gamma": 90.0}}}, "values": {"mean_surface_energy_J_per_m2": 2.07, "work_function_eV": [3.97, 3.83], "mean_tensile_surface_stress_averaged_over_directions_N_per_m": 2.5, "outer_atoms_move_out_from_slab_middle_A": [{"Al": -0.24}, {"Ge": -0.02}]}, "ground_state": {"method": "r²SCAN", "program": "dft", "energy_above_hull_meV_per_atom": 37, "magnetic_order": "none"}, "run_times": {"this_property": ["The learned potential PET-OMat, first guess at the structure, which DFT may not use (8 atoms): 7 s on 4 vCPUs (Intel Xeon).", "The learned potential PET-OMat, screening and relaxations of candidate slabs, 3 runs (at most 112 atoms): from 45 s (1 face) to 3.7 min (13 faces) on 16 vCPUs, summing to 5.3 min.", "r²SCAN relaxation in a fixed cell (8 atoms, 144 k-points, cell with vacuum, 4 steps): 9 s on 4 vCPUs (Intel Xeon).", "r²SCAN relaxation in a fixed cell, 3 runs (cell with vacuum): from 47 s (32 atoms, 36 k-points, 6 steps) to 3.7 min (64 atoms, 18 k-points, 6 steps) on 16 vCPUs, summing to 5.6 min.", "r²SCAN single point, 4 runs (8 atoms): from 24 s (324 k-points, cell with vacuum) to 2.3 min (2,160 k-points) on 4 vCPUs (Intel Xeon), summing to 4.8 min.", "r²SCAN single point, 4 runs: from 59 s (16 atoms, 900 k-points) to 3.8 min (64 atoms, 36 k-points, cell with vacuum) on 16 vCPUs (Intel Xeon), summing to 7.8 min.", "Together these used 5.3 vCPU-hours.", "These runs were for 4 cuts of its faces together."]}}